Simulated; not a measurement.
{"formula": "CuCrO2", "space_group": "R-3m", "property": "relaxed structure and ground state", "method": {"name": "r²SCAN", "program": "VASP 6.6.1", "in_general": "The crystal is relaxed with density functional theory in VASP, a plane-wave PAW code, using r²SCAN, a meta-GGA functional, with spin. DFT starts from a learned potential's guess (PET-MAD or PET-OMat) where that lies near the starting structure, and from the starting structure too where the guess goes far. A few collinear magnetic orders are tried wherever a moment survives, and the relaxation keeps the starting symmetry unless such an order lowers it. All this is at 0 K, for perfectly ordered crystals, without zero-point energy, spin–orbit coupling, a Hubbard U or long-range dispersion forces. VASP gives the energies, forces and stresses, and our own optimiser moves the atoms and the cell, with the stress corrected for the finite cutoff.", "caveats": ["r²SCAN binds monovalent Cu in oxides too weakly against divalent Cu and the metal, by about 0.1 eV for each Cu atom in our test against measurement. So it makes Cu₂O unstable against CuO and Cu, though the real one is stable."]}, "notes": ["r²SCAN binds monovalent Cu in oxides too weakly against divalent Cu and the metal, by about 0.1 eV for each Cu atom in our test against measurement. So it makes Cu₂O unstable against CuO and Cu, though the real one is stable."], "caution": "Some of these results are doubtful; see the notes after them.", "values": {"volume_Å3_per_atom": 10.83, "density_g_per_cm3": 5.66, "formation_energy_eV_per_atom": -1.774, "cohesive_energy_eV_per_atom": 5.02, "band_gap_eV": 1.97, "least_direct_gap_eV": 2.21, "magnetic_order": "antiferromagnetic", "net_spin_moment_μB_per_formula_unit": 0.0, "largest_atomic_spin_moment_μB": 2.4}, "structure": {"cell": {"a": 2.959, "c": 17.136}, "sites": [["Cu", "3a", 0, 0, 0], ["Cr", "3b", 0, 0, 0.5], ["O", "6c", 0, 0, 0.1073]], "relaxed_in": "r²SCAN", "starting_structure": "a measured one from the Crystallography Open Database", "before_relaxation": {"space_group": "R-3m", "cell": {"a": 2.973, "c": 17.1}, "sites": [["Cu", "3a", 0, 0, 0], ["Cr", "3b", 0, 0, 0.5], ["O", "6c", 0, 0, 0.1079]]}}, "measured": ["Measured at an unlisted temperature: a = 2.973 Å and c = 17.100 Å (Zeitschrift für Kristallographie 211, 482, 1996; COD 8104066). The relaxed volume is 0.7% smaller. In the measured cell, the relaxed fractional coordinates put every atom within 0.01 Å of its measured place."], "notes_on_the_results": {"notes": ["Relaxed CuCrO₂: space group R-3m, 4 atoms in the primitive cell, 10.83 Å³ per atom, 5.66 g/cm³", "Neighbours: Cu has 2 O at 1.84 Å (180° apart). Cr has 6 O at 1.99 Å [CrO₆ octahedron, angles 84 to 96°]. O has 1 Cu at 1.84 Å and 3 Cr at 1.99 Å. The shortest Cu–Cu distance is 2.96 Å, Cr–Cr 2.96 Å and Cu–Cr 3.33 Å.", "Formation energy: −1.774 eV per atom, from fcc Cu (space group Fm-3m), antiferromagnetic bcc Cr (space group Im-3m) and O₂ molecules.", "Magnetism: antiferromagnetic, with no net moment. Spins are opposed in 2/3 of the Cr–Cr pairs at 2.96 Å. The spins form (110) layers 1.5 Å apart, two up and two down. The moments within atomic spheres, whose radii are about 0.4 of each atom's shortest bond and so grow with it, are Cr ±2.40 μB.", "This is the lowest state found from 11 collinear starts. On the structure relaxed from parallel spins, rougher runs with fewer k-points give the states these energies in meV per Cr, by the share of Cr–Cr pairs that are opposed: this order (2/3 at 2.98 Å, 1/3 at 5.16 Å, 1/3 at 5.93 Å and 2/3 at 5.96 Å), −11.8; 2/3 at 2.98 Å, 1/3 at 5.16 Å, 2/3 at 5.93 Å and 2/3 at 5.96 Å, −11.1; 2/3 at 2.98 Å, 1/3 at 5.16 Å, half at 5.93 Å and 2/3 at 5.96 Å, −11.0; 2/3 at 2.98 Å, 2/3 at 5.16 Å, half at 5.93 Å and none at 5.96 Å, −9.8; parallel, 0. With each relaxed and with the full k-points, this state lies 18.5 meV per Cr below parallel spins. The list leaves out further states, from −9.1 up.", "By our own fit to the orders' energies, the Cr–Cr pairs at 2.98 Å favour opposed spins, yet this order has 1/3 of them parallel. So a non-collinear order, which this search leaves out, is likely to be lower on the undistorted crystal, although this order's distortion can make up for that.", "This order strains the crystal by up to 0.5% and shifts atoms by up to 0.02 Å, which is averaged out in the structure above.", "Band gap (r²SCAN): 1.97 eV, indirect. The least direct gap is 2.21 eV. That is in the zone of the magnetic cell, which is 4 times as large as the crystal's primitive cell and folds its bands."]}, "run_times": {"this_calculation": ["VASP, r²SCAN single point, 16 runs: from 27 s (4 atoms, 108 k-points, spin-polarised, light settings) to 9.2 min (16 atoms, 64 k-points, spin-polarised, light settings) on 4 vCPUs (AMD EPYC), summing to 51 min.", "VASP, r²SCAN single point, 3 runs (spin-polarised): from 1.9 min (8 atoms, 256 k-points) to 9.2 min (16 atoms, 128 k-points) on 16 vCPUs (AMD EPYC), summing to 15 min.", "The learned potential PET-OMat, finite-difference Hessian to precondition DFT's relaxation, 3 runs: from 8 s (4 atoms) to 12 s (8 atoms) on 4 vCPUs, summing to 30 s.", "VASP, r²SCAN relaxation (4 atoms, 108 k-points, spin-polarised, 2 steps): 67 s on 4 vCPUs (AMD EPYC).", "VASP, r²SCAN relaxation, 2 runs (spin-polarised): 99 s (8 atoms, 60 k-points, 3 steps) and 10 min (16 atoms, 24 k-points, 4 steps) on 16 vCPUs (AMD EPYC).", "VASP, r²SCAN single point with band energies (16 atoms, 128 k-points, bands at 199 k-points, spin-polarised): 31 min on 16 vCPUs (Intel Xeon).", "Together these used 19 vCPU-hours."]}}